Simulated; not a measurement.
{"formula": "Au8Ga2Si", "space_group": "C2/m", "property": "Bader charges", "method": {"name": "r²SCAN, with Bader's analysis of the density", "program": "our DFT code", "known_error": "In our tests on over 100 crystals, our DFT code's and VASP's mean charges of an element differed by 0.01 e in the median, and by about 0.3 e at most, in perchlorates, where our DFT code's match a calculation with all the electrons."}, "notes": ["Sites are numbered by element in the order of the structure's list, and are given only where an element's atoms differ by 0.05 e or more.", "A Bader charge is not an oxidation state: in a salt it's usually smaller, and in an alloy it also counts how the atoms share the space.", "Our own script averages the atoms' charges, and gives any maximum of the density on a bond between two like atoms of a non-metal or metalloid to those atoms.", "Electrons between the atoms, as in an electride, count as an atom's unless the density has a maximum there.", "The values leave out spin–orbit coupling."], "caution": "The crystal's structure or ground state is in some doubt; see the notes after the results.", "structure": {"cell": {"a": 16.565, "b": 3.583, "c": 6.825, "beta": 101.91}, "sites": [["Au", "4i", 0.0914, 0, 0.5616], ["Au", "4i", 0.1512, 0, 0.9771], ["Au", "4i", 0.2797, 0, 0.3124], ["Au", "4i", 0.4926, 0, 0.7411], ["Ga", "4i", 0.3358, 0, 0.7194], ["Si", "2a", 0, 0, 0]], "relaxed_in": "r²SCAN", "starting_structure": "a calculated one from the Alexandria database"}, "values": {"mean_charges_e": {"Au": -0.33, "Ga": 0.78, "Si": 1.1}, "charges_of_unlike_sites_e": {"Au1": -0.15, "Au2": -0.36, "Au3": -0.34, "Au4": -0.49}, "mean_basin_volumes_Å3": {"Au": 20.2, "Ga": 12.8, "Si": 11.0}}, "ground_state": {"method": "r²SCAN", "program": "our DFT code", "energy_above_hull_meV_per_atom": 61, "magnetic_order": "none"}, "notes_on_the_results": {"notes": ["The remaining notes are on the crystal's structure and ground state.", "Started from a learned potential's guess instead, DFT relaxes the crystal into another form, with space group C2/m and 17.99 Å³ per atom, which is 22 meV per atom lower, and which the energy above the hull doesn't count."]}, "run_times": {"this_property": ["Our DFT code, r²SCAN single point with Bader charges (11 atoms, 450 k-points): 17 s on 16 vCPUs (AMD EPYC)."]}}